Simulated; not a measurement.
{"formula": "La4Mg3Ga", "space_group": "P4/mmm", "property": "relaxed structure and formation energy", "method": {"name": "r²SCAN", "program": "dft", "known_error": "On alloys and other crystals with few anions or none in our tests, it missed measured formation enthalpies by 0.05 eV per atom and volumes by 1.5% on average. Its competing phases and elements may have used any of our builds. Put on one zero, their energies agreed within 0.13 meV per atom in nine of ten, but about one magnetic run in fifty ended in another state."}, "notes": ["A learned potential took the relaxation's first steps, and DFT finished it. No distortion of lower symmetry was looked for, except any that an order of spins or orbitals brings, so the crystal may be unstable against one.", "The hull is built from a list of measured and predicted phases of these elements, in the same method. Most of those were relaxed by a learned potential and then loosely by DFT, which in a few left the potential's cell as it was.", "The states at the Fermi level are averaged over about 0.1 eV.", "A label such as La1 counts that element's sites, in the structure's order.", "The formation energy is relative to double hcp La, hcp Mg and α-Ga.", "Our list of phases has no other structure of this formula, so none was compared."], "values": {"formation_energy_eV_per_atom": -0.245, "energy_above_hull_meV_per_atom": 30, "cohesive_energy_eV_per_atom": 3.21, "band_gap_eV": 0.0, "states_at_fermi_level_per_eV_per_atom": 1.0, "unenhanced_sommerfeld_coefficient_mJ_per_K2_per_mol_of_atoms": 2.35, "density_g_per_cm3": 4.79, "volume_Å3_per_atom": 30.27, "magnetic_order": "none", "dimensions_of_bonding": 3, "is_polar": false, "nearest_neighbours_Å": {"La–Ga": 3.26, "La–Mg": 3.42}, "neighbours": {"La1": "8 Mg (4 at 3.42 and 4 at 3.44 Å) and 4 La at 3.90 Å", "La2": "4 Ga at 3.26 Å, 5 La (1 at 3.49 and 4 at 3.90 Å) and 4 Mg at 3.49 Å", "Mg1": "8 La at 3.44 Å", "Mg2": "8 La (4 at 3.42 and 4 at 3.49 Å)", "Ga": "8 La at 3.26 Å [cube]"}, "shortest_distances_of_other_pairs_Å": {"Mg–Ga": 3.89, "Mg–Mg": 3.9, "Ga–Ga": 3.9}, "lowest_mixture_of_other_formulas": [{"formula": "LaMg", "space_group": "Pm-3m", "share_of_atoms": 0.417, "formation_energy_eV_per_atom": -0.125, "structure_is_from": "the Materials Project"}, {"formula": "La5Ga3", "space_group": "P4/ncc", "share_of_atoms": 0.333, "formation_energy_eV_per_atom": -0.557, "structure_is_from": "the Materials Project"}, {"formula": "LaMg2", "space_group": "Fd-3m", "share_of_atoms": 0.25, "formation_energy_eV_per_atom": -0.15, "structure_is_from": "the Materials Project"}], "energy_above_that_mixture_meV_per_atom": 30}, "structure": {"cell": {"a": 3.898, "c": 15.941}, "sites": [["La", "2g", 0, 0, 0.1292], ["La", "2g", 0, 0, 0.3907], ["Mg", "1c", 0.5, 0.5, 0], ["Mg", "2h", 0.5, 0.5, 0.2559], ["Ga", "1d", 0.5, 0.5, 0.5]], "relaxed_in": "r²SCAN", "before_relaxation": {"source": "a calculated one from the Alexandria database", "space_group": "P4/mmm", "cell": {"a": 3.893, "c": 15.821}, "sites": [["La", "2g", 0, 0, 0.1293], ["La", "2g", 0, 0, 0.3894], ["Mg", "1c", 0.5, 0.5, 0], ["Mg", "2h", 0.5, 0.5, 0.2555], ["Ga", "1d", 0.5, 0.5, 0.5]]}}, "notes_on_the_results": {"notes": ["The relaxed crystal is itself among the listed phases, one from Alexandria.", "No lower state came from starting with parallel or opposed spins."]}, "run_times": {"relaxation_and_ground_state": ["The learned potential PET-MAD, first guess at the structure, which DFT may not use (8 atoms): 22 s on 4 vCPUs (AMD EPYC).", "r²SCAN single point, 11 runs (8 atoms): from 8 s (200 k-points, light settings) to 42 s (243 k-points, spin-polarised, light settings) on 4 vCPUs (AMD EPYC), summing to 3.9 min.", "r²SCAN single point, 8 runs (16 atoms, spin-polarised, light settings): from 7 s (100 k-points) to 18 s (128 k-points) on 16 vCPUs (AMD EPYC), summing to 1.7 min.", "r²SCAN relaxation (8 atoms, 196 k-points, 6 steps): 25 s on 4 vCPUs (AMD EPYC).", "r²SCAN single point with band energies (8 atoms, 196 k-points, bands at 111 k-points): 9 s on 16 vCPUs (AMD EPYC).", "Together these used 49 vCPU-minutes."]}}